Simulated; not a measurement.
{"formula": "K2PtH4", "space_group": "P4_2/mnm", "property": "band gap", "method": {"name": "HSE06, without phonons or spin–orbit coupling, but for the values that name the coupling", "program": "dft", "known_error": "In our tests on nine compounds of Pd, Pt or Ir without moments, none an oxide, fluoride or chloride, HSE06 missed the measured gap by 0.3 eV on average, either way."}, "notes": ["HSE06's band edges were sought on its k-mesh, at points where the ground state's bands lie at or near their edges, and where its own levels pointed to a narrower gap. So a place that symmetry doesn't fix is usually taken from those bands, and is only rough.", "The change that spin–orbit coupling makes to the gap is from HSE06 made self-consistent with it.", "Coordinates of k are in the reciprocal axes of the conventional cell."], "structure": {"cell": {"a": 5.583, "c": 8.107}, "sites": [["K", "4d", 0, 0.5, 0.25], ["Pt", "2a", 0, 0, 0], ["H", "4e", 0, 0, 0.2032], ["H", "4f", 0.2088, 0.2088, 0]], "relaxed_in": "r²SCAN", "starting_structure": "a calculated one from the Materials Project"}, "values": {"band_gap_eV": 4.44, "gap_type": "indirect, but nearly direct", "valence_top_at": "A", "conduction_bottom_at": "near k = (0.33, 0.33, 0)", "least_direct_gap_eV": 4.45, "least_direct_gap_at": "near k = (0.33, 0.33, 0)", "band_gap_with_spin_orbit_eV": 4.15, "least_direct_gap_with_spin_orbit_eV": 4.16}, "ground_state": {"method": "r²SCAN", "program": "dft", "energy_above_hull_meV_per_atom": 0, "band_gap_eV": 3.62, "band_gap_with_spin_orbit_eV": 3.3, "magnetic_order": "none"}, "run_times": {"this_property": ["HSE06 single point with band energies, 2 runs (14 atoms): 9 s (18 k-points, bands at 2 k-points) and 17 s (32 k-points, bands at 1 k-point) on 16 vCPUs (AMD EPYC).", "HSE06+SOC single point with band energies (14 atoms, 18 k-points, bands at 2 k-points): 36 s on 16 vCPUs (AMD EPYC).", "Together these used 17 vCPU-minutes."]}}